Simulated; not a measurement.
{"formula": "CrVO4", "space_group": "C2/m", "property": "magnetic ordering temperature, exchange couplings and magnons", "method": {"name": "r²SCAN+U (U = 1 eV on Cr and 1 eV on V) fit to collinear orders' energies, with a classical Monte Carlo", "program": "The DFT code and UppASD 6.0.2", "known_error": "On oxides and fluorides with a U it was mostly too low, and came within a quarter of the measured ordering temperature for 7 of 9 in our first test but only 1 of 11 in a second, where it gave 0.1 to 2 times the measured one, and it was far too high for a ferromagnetic iodide."}, "notes": ["These values belong to the calculated collinear order, which may well not be the real one, and another order would have others.", "The couplings are from the energies of collinear orders, with the relaxed crystal held. 20 runs were made, in cells of up to 24 atoms. The k-meshes have 36 to 72 points.", "The Curie–Weiss temperature is much rougher than an ordering temperature, and can have the wrong sign where couplings compete.", "A coupling's neighbours are the number of such pairs that an atom of its first site has, on average.", "With the same couplings, quantum spins S would have mean-field and Curie–Weiss temperatures (S + 1)/S times as large as these classical ones.", "With a U the couplings and magnons may still be too strong. Classical spins order too low, which can hide that in the temperature.", "The remaining notes are on the crystal's structure and ground state.", "A crystal with this formula and space group has been made, but this one began from another, predicted structure, and needn't have the same arrangement of atoms.", "In our tests on oxides, the gap in r²SCAN with a U missed measured ones by 0.5 eV on average, and was about as often too wide as too narrow.", "r²SCAN+U can choose the wrong magnetic order, or give one to a crystal that really has none."], "caution": "Some of these results are doubtful; see the notes after them.", "structure": {"cell": {"a": 11.87, "b": 3.737, "c": 6.426, "beta": 107.59}, "sites": [["Cr", "4i", 0.2058, 0, 0.313], ["V", "4i", 0.1014, 0, 0.7297], ["O", "4i", 0.0488, 0, 0.3473], ["O", "4i", 0.1442, 0, 0.9982], ["O", "4i", 0.2568, 0, 0.643], ["O", "4i", 0.3705, 0, 0.3085]], "relaxed_in": "r²SCAN+U (U = 1 eV on Cr and 1 eV on V)", "starting_structure": "a calculated one from the Open Quantum Materials Database"}, "values": {"curie_temperature_K": null, "mean_field_temperature_K": 102, "curie_weiss_temperature_K": 101, "model_keeps_the_order": null, "magnon_bandwidth_meV": null, "mean_spins_with_what_they_induce_μB": {"Cr": 3.0}, "chief_couplings": [{"pair": "Cr–Cr", "distance_Å": 2.97, "neighbours": 2, "J_meV": 3.93}, {"pair": "Cr–Cr", "distance_Å": 3.74, "neighbours": 2, "J_meV": 5.95}, {"pair": "Cr–Cr", "distance_Å": 4.83, "neighbours": 2, "J_meV": -1.72}, {"pair": "Cr–Cr", "distance_Å": 5.31, "neighbours": 1, "J_meV": 5.27}, {"pair": "Cr–Cr", "distance_Å": 6.06, "neighbours": 1, "J_meV": 0.6}, {"pair": "Cr–Cr", "distance_Å": 6.22, "neighbours": 4, "J_meV": 0.82}, {"pair": "Cr–Cr", "distance_Å": 6.43, "neighbours": 2, "J_meV": 0.37}]}, "ground_state": {"method": "r²SCAN+U", "program": "dft", "energy_above_hull_meV_per_atom": 31, "magnetic_order": "ferromagnetic"}, "notes_on_the_results": {"notes": ["They are fitted to E = −Σ J e·e over pairs of unit vectors, so a positive J favours parallel spins. There are 7 couplings, out to 6.4 Å, which take in those of longer bonds. The fit has no separate term for one bond within that reach, at 6.06 Å, so its coupling is either missing or taken in by others. The fit misses the energies by 0.14 meV per spin, where those energies span 22 meV per spin.", "All of one atom's couplings add up to: Cr +26.2 meV.", "Cooled in UppASD, the model ends in a spiral with a period of about 32 Å, 0.12 meV per spin below this order. That gain is 0.9% of the cooled state's energy. In that state the Cr–Cr pairs at 4.83 Å that are parallel in this order have a mean cosine of +0.28, and the Cr–Cr pairs at 6.22 Å that are parallel in this order have a mean cosine of +0.71. The gain is under twice what the fit misses its own energies by, so it doesn't show which state is really lower.", "In a classical Monte Carlo (UppASD) the cooled state orders at 58 K, against 102 K in mean field. Since that state isn't the collinear order that was calculated, only the mean-field figure, which is nearly the same for both, is given as a value.", "The remaining notes are on the crystal's structure and ground state.", "The crystal lies 31 meV per atom above another structure of this formula, a measured one (COD 1537316) in space group Cmcm."]}, "run_times": {"this_property": ["r²SCAN+U single point, 13 runs (spin-polarised): from 10 s (12 atoms, 72 k-points) to 66 s (24 atoms, 36 k-points) on 4 vCPUs, summing to 6.7 min.", "r²SCAN+U single point, 7 runs (24 atoms, 36 k-points, spin-polarised): 9 to 27 s each on 16 vCPUs (Intel Xeon), summing to 1.9 min.", "UppASD, classical Heisenberg Monte Carlo temperature scan with the model's ground state (2 spins and 14 couplings per cell, supercells of some thousands of spins): 30 s on 16 vCPUs (Intel Xeon).", "Together these used 66 vCPU-minutes."]}}